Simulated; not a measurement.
{"step": "CH2CH* + O* → CH2C* + OH*", "face": "Rh(100)", "about": "Part of a network of reactions for the thermal atomic layer deposition of Rh on itself. The slab was cut from the crystal at rev-vdW-DF2's lattice (a = 3.811 Å), and is 7.6 Å thick, with its lowest 60% of atoms held. In rev-vdW-DF2 its surface energy is 14% above that of the lowest face that was tried, (111). In rev-vdW-DF2's tests of this slab with Cl, CO and an adatom, a finer k-mesh than the energies' moved an energy of adsorption by up to 0.01 eV (0.6%), a wider cell (where the site was the same) by 0.007 eV (0.4%), and more held layers by 0.02 eV (1.1%), where the percentages are of those energies' mean size.", "method": "Plane-wave PAW DFT in our DFT code. rev-vdW-DF2 made the structures and vibrations, from starts that learned potentials proposed, and r²SCAN+rVV10, optB88-vdW and RPBE are single points on those structures. optB88-vdW is close kin to rev-vdW-DF2, so their agreement shows little, and RPBE has no dispersion, so it binds large fragments too weakly. A star marks what is adsorbed. Each fragment is alone in its cell on a clean face, where a film that grows is crowded and rough. Energies are electronic, with no zero-point energy unless they say so. The slab is Rh80, with its lowest 48 atoms held, in a cell of 1.16 nm² by 22.5 Å, with a dipole correction. Its k-mesh is 2×2 shifted for structures and 3×3 for energies, which are extrapolated from a Gaussian smearing of 0.2 eV. Each energy had a search for lower electronic states. rev-vdW-DF2's also tested for a magnet, and the other methods have spin only where it found one. Wavenumbers are with the slab held still, so by the reduced mass the stretch of a bond to one of its atoms is too low, by up to about half where that atom is much the lighter. Reactants and products are each at their lowest found, and apart, from runs that aren't among those timed here. Atoms count as bonded within 1.22 times the sum of their covalent radii plus 0.1 Å, and hollows of different stacking aren't told apart.", "search": "The learned potential PET-MAD began 18 scans and 40 guesses with the bonds half made, and refined the lowest, which it also tried at 24 other places. Another learned potential climbed from 32 copies of the lowest tops. DFT tried 2 of the lowest paths, and a lower one may exist. Moves between sites and conformers are taken to be faster than the step. One calculator jumped between all these structures, which is the likely cause of any warning on its trajectory's energy.", "known_errors": ["Against 15 barriers of small molecules on Ru, Rh, Ir and NiAl, derived from measurements (three are those of functionals that match molecular beams, one of them RPBE), the mean absolute error was 0.41 eV (46% of the mean size) in rev-vdW-DF2, 0.50 (55%) in r²SCAN+rVV10, 0.35 (39%) in optB88-vdW and 0.16 (18%) in RPBE. On average rev-vdW-DF2 put the 7 from the gas 0.56 eV (77%) too low, the 5 splittings on the surface 0.29 eV (31%) too low and the 3 recombinations 0.28 eV (22%) too high. In rev-vdW-DF2, 29 differences between them of over 0.2 eV (0.87 on average) were 58% off, and 86% had the right sign. So rev-vdW-DF2 missed our pass mark (0.2 eV and 25%, with differences under 50% off and 85% right in sign). RPBE met it. Trends between faces are barely tested. No measured case had a halogen, a precursor or a large ligand, or was on Mo or a silicide.", "A random 162 steps were searched again on PET-MAD alone, about three times as hard and from another seed. In rev-vdW-DF2 its top was over 0.1 eV lower (about 14% of a typical barrier) in 24, and that much higher in 11. Only 10 of the lower ones were converged saddles that lead to the products, and those were at most 0.5 eV lower.", "As a test of the program alone, VASP made r²SCAN+rVV10 single points on the same structures for 1099 steps of smaller fragments without spin. Its barriers differed from our DFT code's by a mean 0.004 eV (0.6% of their mean size), and by at most 0.03."], "outcome": "The top is a saddle that was converged on DFT's forces, with a negative curvature along its mode. DFT relaxations from its two sides gave the structures before and after it. Those could stop at 0.05 eV/Å, so either may be a shelf and no true minimum.", "top_above_the_reactants_eV": {"rev-vdW-DF2": 0.95, "r²SCAN+rVV10": 1.04, "optB88-vdW": 0.93, "RPBE": 0.88, "range": "0.16 eV, 17% of their mean size (0.11 eV without RPBE)"}, "reaction_energy_eV": {"rev-vdW-DF2": -0.38, "r²SCAN+rVV10": -0.4, "optB88-vdW": -0.38, "RPBE": -0.53, "range": "0.15 eV, 36% of their mean size (0.02 eV without RPBE)", "signs": "agree"}, "rates": {"about": "By transition-state theory, at kT/h over the highest in free energy of the top and the two sides, with no tunnelling, diffusion or count of equivalent paths. Where two fragments meet, a constant is per site, and is to be multiplied by both coverages. The adsorbate's atoms vibrate harmonically on a rigid slab, with imaginary modes and those under 50 cm⁻¹ raised to that, which understates the entropy of what is loosely bound.", "°C": [200, 300, 400], "forward": {"rev-vdW-DF2_zero_point_change_to_the_top_eV": -0.07, "rev-vdW-DF2_prefactor_over_the_top_at_300_°C_per_s": "6.2e+12", "log10_rate_constant_per_s": {"rev-vdW-DF2": [3.4, 5.0, 6.2], "r²SCAN+rVV10": [2.4, 4.2, 5.5], "optB88-vdW": [3.6, 5.2, 6.4], "RPBE": [4.1, 5.7, 6.8], "range": [1.7, 1.5, 1.3], "range_without_RPBE": [1.2, 1.0, 0.9]}}, "backward": {"rev-vdW-DF2_zero_point_change_to_the_top_eV": -0.14, "rev-vdW-DF2_prefactor_over_the_top_at_300_°C_per_s": "2.9e+12", "log10_rate_constant_per_s": {"rev-vdW-DF2": [-0.2, 2.0, 3.6], "r²SCAN+rVV10": [-1.3, 1.1, 2.8], "optB88-vdW": [0.0, 2.2, 3.7], "RPBE": [-1.0, 1.4, 3.0], "range": [1.3, 1.1, 0.9], "range_without_RPBE": [1.3, 1.1, 0.9]}}}, "in_rev-vdW-DF2": {"apart": {"CH2CH*": "C to 2 Rh (×2); H to 1 Rh", "O*": "O to 4 Rh", "CH2C*": "C to 4 Rh; C to 1 Rh", "OH*": "O to 2 Rh"}, "along_the_path": {"before": {"eV_against_the_top_on_the_structures_mesh": -0.72, "parting_C1–H2_Å": 1.1, "forming_H2–O6_Å": 2.45, "bonded": "C to 2 Rh (×2); H to 1 Rh; O to 2 Rh"}, "top": {"eV_against_the_top_on_the_structures_mesh": 0.0, "parting_C1–H2_Å": 1.36, "forming_H2–O6_Å": 1.23, "bonded": "C to 2 Rh; C to 1 Rh; O to 2 Rh"}, "after": {"eV_against_the_top_on_the_structures_mesh": -1.27, "parting_C1–H2_Å": 3.54, "forming_H2–O6_Å": 0.98, "bonded": "C to 4 Rh; C to 1 Rh; O to 2 Rh"}}, "at_the_top": {"bonds_to_the_slab_Å": {"C1–Rh(s)": [1.94, 2.05], "C3–Rh(s)": [2.21], "O6–Rh(s)": [1.98, 1.99]}, "own_bonds_Å": {"C1–H2": 1.36, "C1–C3": 1.4, "C3–H4": 1.12, "C3–H5": 1.1, "H2–O6": 1.23}, "bader_charge_e": -0.82, "bader_charges_e": {"C1": -0.37, "H2": 0.41, "C3": -0.14, "H4": 0.03, "H5": 0.07, "O6": -0.82}, "work_function_eV": {"clean": 5.37, "with_it": 5.24}, "d_band_centre_of_the_bonded_atoms_when_clean_eV": -1.69, "largest_move_of_a_slab_atom_Å": 0.14, "wavenumbers_cm-1": "1418i 120 226 283 361 377 449 512 527 596 850 911 1082 1197 1240 1367 2741 3035", "structure_Å": "C1 0.00 0.00 1.50; H2 1.34 0.01 1.74; C3 -0.92 -0.92 2.02; H4 -2.01 -0.65 2.01; H5 -0.66 -1.63 2.81; O6 2.55 -0.04 1.49; Rh(s) 0.00 -1.50 0.10; Rh(s) -0.03 1.34 0.10; Rh(s) 2.73 -1.45 0.10; Rh(s) 2.74 1.35 0.09"}}, "run_times": ["a search for a fragment's poses with the learned potential PET-MAD (85 atoms): 205 s on 16 vCPUs (AMD EPYC).", "a search for a step's saddles with the learned potential PET-MAD (86 atoms): 1,533 s on 16 vCPUs (AMD EPYC).", "rev-vdW-DF2 search for a saddle and its ends in our DFT code, with the learned potential PET-MAD choosing the steps (86 atoms): 1,029 s on 16 vCPUs (AMD EPYC).", "rev-vdW-DF2 relaxation of a slab in our DFT code (80 atoms): 67 s on 16 vCPUs (Intel Xeon).", "rev-vdW-DF2 single point on a slab in our DFT code, with a search for lower electronic states, 3 runs (80 to 86 atoms): 26 to 538 s each on 16 vCPUs (AMD EPYC).", "r²SCAN+rVV10 single point on a slab in our DFT code, with a search for lower electronic states, 2 runs (80 to 86 atoms): 175 to 309 s each on 16 vCPUs (AMD EPYC, Intel Xeon).", "optB88-vdW single point on a slab in our DFT code, with a search for lower electronic states, 2 runs (80 to 86 atoms): 98 to 116 s each on 16 vCPUs (Intel Xeon).", "RPBE single point on a slab in our DFT code, with a search for lower electronic states, 2 runs (80 to 86 atoms): 41 to 113 s each on 16 vCPUs (Intel Xeon).", "searches for saddles and their ends with a learned potential, and not DFT (86 atoms): 16 s on one shared H100.", "rev-vdW-DF2 force constants of an adsorbate by finite differences in our DFT code (86 atoms): 801 s on 16 vCPUs (AMD EPYC)."]}